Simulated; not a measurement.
{"formula": "BaAgP", "space_group": "I4_1md", "property": "spin–orbit splittings at the band edges", "method": {"name": "r²SCAN with spin–orbit coupling", "program": "dft", "known_error": "In our tests on 11 semiconductors with no atom heavier than tellurium, r²SCAN's split-off energies were typically 5% under the measured ones (in Carrier and Wei, arXiv:cond-mat/0403409), while its gaps are usually too narrow, and its spin splittings have had only one test against measurement (Sakano et al., arXiv:1205.3005)."}, "notes": ["The bands, and so the gap, were made self-consistent with spin–orbit coupling, with no atom moved.", "Coordinates of k are in the reciprocal axes of the conventional cell."], "caution": "Some of these results are doubtful; see the notes after them.", "structure": {"cell": {"a": 4.468, "c": 15.429}, "sites": [["Ba", "4a", 0, 0, 0], ["Ag", "4a", 0, 0, 0.4154], ["P", "4a", 0, 0, 0.5829]], "relaxed_in": "r²SCAN+rVV10", "starting_structure": "a calculated one from the Alexandria database"}, "values": {"r²SCAN_gap_without_the_coupling_eV": 0.46, "r²SCAN_gap_with_the_coupling_eV": 0.46, "valence_top_at": "near k = (0.1, 0.02, 0.01)", "conduction_bottom_at": "Γ", "valence_spin_splitting_meV": 5, "conduction_spin_splitting_meV": 0, "conduction_spin_splitting_coefficient_α_eV_Å": 0.1}, "ground_state": {"method": "r²SCAN+rVV10", "program": "dft", "energy_above_hull_meV_per_atom": 36, "magnetic_order": "none"}, "notes_on_the_results": {"notes": ["r²SCAN's gap with the coupling, 0.46 eV, is well under HSE06's with spin–orbit coupling, 0.84, which can make the spin splittings many times too large.", "Without the coupling, neither edge is a threefold level that lies clear of the other bands, so no split-off energy is given.", "Spins at the valence edge: the band's two branches lie 4.9 meV apart. The edge lies 0.139 Å⁻¹ from Γ, where time reversal makes them meet, and 5.8 meV higher than the band there. That is more than the splitting, so the edge has been moved by something else, and no linear coefficient describes it.", "Spins at the conduction edge: the band's two branches lie within 1 meV of each other. Near Γ they part by 2αk, with a linear coefficient α of 0.10 eV Å across [0 0 1] and next to nothing along it. The spins circle round the point at right angles to k, in Rashba's pattern. Their component along any one axis makes up at most 50% of their squared length, with each direction of k weighted by its splitting squared. Rashba's pattern makes up 100% of the spins' squared length, with the same weights.", "The remaining notes are on the crystal's structure and ground state.", "The crystal lies 36 meV per atom above another structure of this formula, a measured one (COD 7209317) in space group P6_3/mmc.", "In r²SCAN+rVV10, a gap as narrow as this crystal's is often half the real one, or less."]}, "run_times": {"this_property": ["r²SCAN single point, 2 runs (6 atoms): 5 s (75 k-points) and 8 s (243 k-points) on 4 vCPUs (AMD EPYC).", "r²SCAN single point with band energies, 2 runs (6 atoms, 147 k-points): 8 s (bands at 21 k-points) and 14 s (bands at 87 k-points) on 4 vCPUs (AMD EPYC).", "r²SCAN+SOC single point with band energies (6 atoms, 100 k-points, with a search for the band edges over many further k-points): 15 s on 16 vCPUs (AMD EPYC).", "Together these used 6.3 vCPU-minutes."]}}